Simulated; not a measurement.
{"formula": "VO(PO4)", "space_group": "Pnma", "property": "relaxed structure and formation energy", "method": {"name": "r²SCAN", "program": "dft", "known_error": "On oxides and halides in our tests, it missed measured formation enthalpies by 0.07 eV per atom and volumes by 1% on average. Its competing phases and elements may have used any of our builds. Put on one zero, their energies agreed within 0.13 meV per atom in nine of ten, but about one magnetic run in fifty ended in another state."}, "notes": ["A learned potential took the relaxation's first steps, and DFT finished it. No distortion of lower symmetry was looked for, except any that an order of spins or orbitals brings, so the crystal may be unstable against one.", "The hull is built from a list of measured and predicted phases of these elements, in the same method. Most of those were relaxed by a learned potential and then loosely by DFT, which in a few left the potential's cell as it was.", "In our tests the cohesive energies of 22 transition metals missed by 0.4 eV per atom on average, and a compound carries its elements' errors in proportion.", "A label such as O1 counts that element's sites, in the structure's order.", "The formation energy is relative to bcc V, black P (measured enthalpies usually start from red P or else from white P, which lies higher) and O₂ molecules.", "In our tests on thirteen oxides of pentavalent V, the gap in r²SCAN was from 13% narrower than the measured one to 30% wider, and more often wider."], "values": {"formation_energy_eV_per_atom": -2.432, "energy_above_hull_meV_per_atom": 0, "cohesive_energy_eV_per_atom": 5.61, "band_gap_eV": 2.03, "gap_is_direct": false, "least_direct_gap_eV": 2.11, "density_g_per_cm3": 3.23, "volume_Å3_per_atom": 11.91, "magnetic_order": "none", "dimensions_of_bonding": 3, "is_polar": false, "nearest_neighbours_Å": {"P–O": 1.53, "V–O": 1.57}, "neighbours": {"V": "5 O (1 at 1.57 and 4 at 1.84 to 1.91 Å) [VO₅ square pyramid; 1 more O at 2.49 Å]", "P": "4 O (3 at 1.53 and 1 at 1.55 Å)", "O1": "1 P at 1.53 Å and 1 V at 1.91 Å (P–O–V 152°)", "O2": "1 P at 1.55 Å and 1 V at 1.84 Å (P–O–V 137°)", "O3": "1 V at 1.57 Å", "O4": "1 P at 1.53 Å and 1 V at 1.89 Å (P–O–V 140°)"}, "shortest_distances_of_other_pairs_Å": {"V–V": 3.84}, "lowest_mixture_of_other_formulas": [{"formula": "V2(PO4)3", "space_group": "P2_1/c", "share_of_atoms": 0.809, "formation_energy_eV_per_atom": -2.405, "structure_is_from": "the Materials Project"}, {"formula": "V2O5", "space_group": "P4/n", "share_of_atoms": 0.167, "formation_energy_eV_per_atom": -2.478, "structure_is_from": "our own calculations"}, {"formula": "O2", "space_group": "C2/m", "share_of_atoms": 0.024, "formation_energy_eV_per_atom": -0.028, "structure_is_from": "the Materials Project"}], "energy_above_that_mixture_meV_per_atom": -72}, "measured": ["Measured at an unlisted temperature: a = 7.770 Å, b = 6.143 Å and c = 6.965 Å (Gopal and Calvo, Journal of Solid State Chemistry 5, 432, 1972; COD 1526138). The relaxed volume is 0.3% larger. In the measured cell, the relaxed fractional coordinates put every atom within 0.09 Å of its measured place.", "Measured on VOPO4 (phase not stated): formation enthalpy -1658.5 kJ/mol (298 K).", "Measured: volume 11.87 Å³/atom (diffraction)."], "structure": {"cell": {"a": 7.654, "b": 6.151, "c": 7.08}, "sites": [["V", "4c", 0.1735, 0.25, 0.232], ["P", "4c", 0.3803, 0.25, 0.618], ["O", "4c", 0.0485, 0.25, 0.9978], ["O", "4c", 0.2177, 0.25, 0.4875], ["O", "4c", 0.3658, 0.25, 0.1545], ["O", "8d", 0.1258, 0.5503, 0.246]], "relaxed_in": "r²SCAN", "before_relaxation": {"source": "a measured one from the Crystallography Open Database", "space_group": "Pnma", "cell": {"a": 7.77, "b": 6.143, "c": 6.965}, "sites": [["V", "4c", 0.1735, 0.25, 0.2307], ["P", "4c", 0.3831, 0.25, 0.6217], ["O", "4c", 0.0469, 0.25, 0.997], ["O", "4c", 0.2235, 0.25, 0.4909], ["O", "4c", 0.3594, 0.25, 0.1442], ["O", "8d", 0.1228, 0.5494, 0.2511]]}}, "notes_on_the_results": {"notes": ["Through its 5 O, V shares corners with 4 P. Through its 4 O, P shares corners with 4 V.", "The V₂O₅ in the mixture lies 12 meV per atom below a measured form, which is in space group Pmmn (COD 2020756).", "Another structure of this formula, one from the Materials Project in space group P4/n, lies 1 meV per atom below the crystal, which counts as a tie, and its volume is about 4% smaller.", "The relaxed crystal is itself among the listed phases, one from the Materials Project, and the Materials Project or the COD lists a sample in its space group.", "No moments survive from a start with parallel spins.", "The band gap is indirect, from the zone-boundary point k = (0, 0, 0.5) to a point near k = (0, 0.13, 0). The least direct gap lies at a point near k = (0.17, 0, 0). Here k is in the reciprocal axes of the conventional cell."]}, "run_times": {"relaxation_and_ground_state": ["The learned potential PET-OMat, first guess at the structure, which DFT may not use (28 atoms): 15 s on 4 vCPUs (AMD EPYC).", "r²SCAN single point (28 atoms, 36 k-points, spin-polarised): 18 s on 4 vCPUs (Intel Xeon 6975P-C).", "r²SCAN single point (28 atoms, 120 k-points): 6 s on 16 vCPUs (AMD EPYC).", "r²SCAN relaxation (28 atoms, 36 k-points, 8 steps): 36 s on 4 vCPUs (Intel Xeon 6975P-C).", "r²SCAN single point with band energies (28 atoms, 36 k-points, bands at 55 k-points): 26 s on 4 vCPUs (Intel Xeon 6975P-C).", "r²SCAN single point with band energies (28 atoms, 36 k-points, bands at 28 k-points): 9 s on 16 vCPUs (AMD EPYC).", "Together these used 10 vCPU-minutes."]}}